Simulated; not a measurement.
{"property": "adsorption energy", "adsorbate": "SiH4", "adsorbate_name": "silane", "adsorbate_formula": "H4Si", "surface": "a free sheet of graphene", "series": ["Adsorption of the hydrides of Si, P, S and Cl on a free sheet of graphene, changing the element", "Adsorption of the chlorosilanes on a free sheet of graphene, changing the number of Cl", "Adsorption of the methylsilanes on a free sheet of graphene, changing the number of methyl groups", "Adsorption of the dimethylaminosilanes on a free sheet of graphene, changing the number of amino groups", "Adsorption of the compounds SiX4 on a free sheet of graphene, changing the ligands", "Adsorption of the compounds MH4 on a free sheet of graphene, changing the central atom M", "Adsorption of SiH4 on layered materials, changing the material"], "definition": "The energy of the slab with one adsorbate, less those of the relaxed clean slab and the free adsorbate, so that a negative one means binding. It has no zero-point, thermal or spin–orbit term.", "method": "Plane-wave PAW DFT, with a dipole correction and Gaussian smearing of 0.2 eV, extrapolated to none. r²SCAN+rVV10 relaxed the slabs at a cutoff of 570 eV with a shifted 3×3 mesh. rev-vdW-DF2 and RPBE-D3 are self-consistent single points on those structures, at 510 eV. D3 is the dftd3 library's, with zero damping for RPBE. The free adsorbate is in a box, at Γ with 0.01 eV of smearing. The DFT code's cutoffs are the middle of a smooth edge, and its single points have its search for lower electronic states. The slab's runs have no spin.", "slab": "The sheet has the bulk crystal's lattice, and one atom is held so that it can't drift. Its cell has 50 C, and one adsorbate on one side, which is 0.77 per nm².", "search": "The learned potential PET-MAD with D3 and another learned potential proposed poses from 208 starts and 48 further moves. DFT took a few steps in 8 trials, and went on to relax 3. The search was for the whole molecule, and didn't look for its reactions, whose products may lie much lower. Starts were put in contact, so a barrier may lie between the gas and a structure here.", "known_errors": "Against 9 measured energies of hydrocarbons, N₂ and CO on graphite or graphene, r²SCAN+rVV10 passed our check. It missed them by 0.01 eV on average (3% of their mean), and changes between like cases by 0.02 eV (7%). The other methods' errors in the energies were 6% in rev-vdW-DF2 and 6% in RPBE-D3. None of those adsorbates had Si, so this case counts as unchecked. In 76 adsorptions of molecules on silicon and, less often, its oxide and nitride, mostly weak ones, the mean differences from our values corrected to CCSD(T) were 8% (0.05 eV) for r²SCAN+rVV10, 10% for rev-vdW-DF2, 12% for ωB97M-V, 15% for RPBE-D3 and 17% for HSE06-D3. In 70 random cases, two searches that were at least as thorough as this one differed by over 0.05 eV in five (by up to 1.2 eV, or about 50%), and in a sixth only one of them found a minimum with the molecule whole. So a lower structure is missed in a few per cent or more. In 25 cases, 1.3 to 2 times the area moved the energy by 0.02 eV on average (1%), and 0.19 at most. In 27 cases on nine crystalline faces, a slab half as thick again moved it by 0.01 eV on average (1%) and 0.08 at most, but on rutile TiO₂(110) the thickness moved it by up to 0.3 eV (12%).", "adsorption_energy_eV": {"r²SCAN+rVV10": -0.21, "rev-vdW-DF2": -0.21, "RPBE-D3": -0.2}, "agreement": "The 3 functionals agree on the sign. They span 0.01 eV, or 5% of r²SCAN+rVV10's value.", "in_r²SCAN+rVV10": {"geometry": {"about": "A bond here is a distance within 0.4 Å of the sum of two covalent radii, or 0.3 Å with H.", "binding": "No atom of it is within bonding distance of the surface, and it has no ordinary hydrogen bond.", "pair_that_comes_nearest_to_a_bond_ang": {"adsorbate Si to surface C": 3.43}, "height_of_its_lowest_Si_over_the_outermost_C_ang": 3.41, "its_most_changed_bonds_free_and_adsorbed_ang": {"Si–H": [[1.481, 1.483], [1.481, 1.483], [1.481, 1.483], [1.481, 1.482]]}, "largest_move_in_the_slab_but_for_H_ang": {"C": 0.02}, "shortest_distance_to_its_periodic_images_ang": 9.85}, "parts_of_the_energy_eV": {"straining_the_slab": 0.0, "straining_the_adsorbate": 0.0, "joining_the_two_in_those_shapes": -0.21}, "rVV10's_term_within_the_whole_eV": -0.12, "bader_charges_e": {"net_on_the_adsorbate's_atoms": 0.0}, "dipole_of_the_free_adsorbate_debye": 0.0, "work_function_clean_and_covered_eV": [4.27, 4.31], "vibrations": {"about": "Harmonic and unscaled. The slab is fixed. Modes against the surface are rough, and those under 100 cm⁻¹ aren't listed.", "free_per_cm": [2243, 2243, 2242, 2233, 977, 977, 908, 907, 907], "adsorbed_per_cm": [2236, 2234, 2233, 2224, 974, 974, 906, 902, 902, 174, 173], "change_of_zero_point_energy_on_adsorption_eV": 0.03}, "structure": {"about": "In Å, from the slab's nearest atom, with z along the outward normal.", "cell_ang": [[12.274, 0.0, 0.0], [-6.137, 10.629, 0.0], [0.0, 0.0, 17.0]], "adsorbate": ["Si 0.02 0.01 3.43", "H 0.02 0.01 4.91", "H -1.20 -0.69 2.94", "H 1.23 -0.69 2.94", "H 0.02 1.41 2.94"], "nearest_atoms_of_the_slab": ["C 0.00 0.00 0.00", "C 1.23 2.13 0.01", "C 2.45 0.00 0.01", "C 1.23 0.71 0.00", "C 0.00 -1.42 0.00", "C -1.23 0.71 0.00", "C 2.45 -1.42 0.02", "C 0.00 2.83 0.01", "C 1.23 -2.13 0.01", "C -1.23 -2.13 0.01", "C -2.45 0.00 0.01", "C -1.23 2.13 0.01", "C -2.45 -1.42 0.01"]}}, "orbital_levels_from_the_vacuum_eV": {"about": "An empty level within 1.2 eV of the vacuum is left out.", "r²SCAN+rVV10": {"free_adsorbate": {"highest_filled": -8.83}}}, "runs_below": "They are those on the slab with its adsorbate, and any that ran out of memory. The references' had like inputs, and are left out with their warnings. The first steps were stopped after six on purpose, which the DFT code can call a failure.", "run_times": ["relaxations with a learned potential, and not DFT (55 atoms): 12 s on one shared H100.", "search for poses with the learned potential PET-MAD-S 1.6.0 and D3 (55 atoms): 944 s on 16 vCPUs (AMD EPYC).", "r²SCAN+rVV10 first steps from several poses in the DFT code, 2 runs (55 atoms): 257 to 328 s each on 8 vCPUs (AMD EPYC).", "r²SCAN+rVV10 relaxation, 3 runs (55 atoms): 35 to 221 s each on 8 vCPUs (AMD EPYC).", "r²SCAN+rVV10 forces at displaced structures, for vibrations, in the DFT code (55 atoms): 897 s on 8 vCPUs (AMD EPYC).", "r²SCAN+rVV10 single point (55 atoms): 78 s on 8 vCPUs (AMD EPYC).", "rev-vdW-DF2 and RPBE single points (55 atoms): 38 s on 8 vCPUs (AMD EPYC)."]}